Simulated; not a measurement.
{"formula": "La2Au3Al4Sb", "space_group": "P-4m2", "property": "relaxed structure and formation energy", "method": {"name": "r²SCAN", "program": "our DFT code", "known_error": "On alloys and other crystals with few anions or none in our tests, it missed measured formation enthalpies by 0.05 eV per atom and volumes by 1.5% on average. Its competing phases and elements may have used any of our builds. Put on one zero, their energies agreed within 0.13 meV per atom in nine of ten, but about one magnetic run in fifty ended in another state."}, "notes": ["A learned potential took the relaxation's first steps, and DFT finished it. No distortion of lower symmetry was looked for, except any that an order of spins or orbitals brings, so the crystal may be unstable against one.", "The values with spin–orbit coupling rest on a further run, with no atom moved. All the others leave it out. In our tests on six compounds, our DFT code and VASP differed by 0.01 eV per atom on average in the coupling's effect on the formation energy.", "The hull is built from a list of measured and predicted phases of these elements, in the same method. Most of those were relaxed by a learned potential and then loosely by DFT, which in a few left the potential's cell as it was.", "In our tests the cohesive energies of 22 transition metals missed by 0.4 eV per atom on average, and a compound carries its elements' errors in proportion.", "The states at the Fermi level are averaged over about 0.1 eV.", "A label such as Au1 counts that element's sites, in the structure's order.", "The formation energy is relative to double hcp La, fcc Au, fcc Al and rhombohedral Sb.", "Our list of phases has no other structure of this formula, so none was compared."], "values": {"formation_energy_eV_per_atom": -0.752, "energy_above_hull_meV_per_atom": 115, "cohesive_energy_eV_per_atom": 4.26, "band_gap_eV": 0.0, "states_at_fermi_level_per_eV_per_atom": 0.37, "unenhanced_sommerfeld_coefficient_mJ_per_K2_per_mol_of_atoms": 0.87, "density_g_per_cm3": 8.47, "volume_Å3_per_atom": 21.54, "magnetic_order": "none", "formation_energy_with_spin_orbit_eV_per_atom": -0.779, "band_gap_with_spin_orbit_eV": 0.0, "states_at_fermi_level_with_spin_orbit_per_eV_per_atom": 0.36, "dimensions_of_bonding": 3, "is_polar": false, "nearest_neighbours_Å": {"Au–Al": 2.46, "Al–Sb": 2.72, "La–Al": 3.41}, "neighbours": {"La": "8 Al (4 at 3.41 and 4 at 3.42 Å), 6 Au (4 at 3.44 and 2 at 3.52 Å) and 2 Sb at 3.52 Å", "Au1": "4 Al at 2.72 Å, 4 Sb at 3.20 Å and 4 La at 3.52 Å [distorted cuboctahedron]", "Au2": "5 Al (1 at 2.46 and 4 at 2.60 Å) and 4 La at 3.44 Å", "Al1 and Al2": "4 Au at 2.60 Å, 4 Al at 3.20 Å and 4 La at 3.42 Å", "Al3": "3 Au (1 at 2.46 and 2 at 2.72 Å), 2 Sb at 2.72 Å and 4 La at 3.41 Å", "Sb": "4 Al at 2.72 Å, 4 Au at 3.20 Å and 4 La at 3.52 Å [distorted cuboctahedron]"}, "lowest_mixture_of_other_formulas": [{"formula": "LaAu2Al2", "space_group": "P4/nmm", "share_of_atoms": 0.5, "formation_energy_eV_per_atom": -0.83, "structure_is_by_analogy": true}, {"formula": "AuAl2", "space_group": "Fm-3m", "share_of_atoms": 0.3, "formation_energy_eV_per_atom": -0.483, "structure_is_from": "the Materials Project"}, {"formula": "LaSb", "space_group": "Fm-3m", "share_of_atoms": 0.2, "formation_energy_eV_per_atom": -1.534, "structure_is_from": "the Materials Project"}], "energy_above_that_mixture_meV_per_atom": 115}, "structure": {"cell": {"a": 4.522, "c": 10.535}, "sites": [["La", "2g", 0, 0.5, 0.256], ["Au", "1a", 0, 0, 0], ["Au", "2g", 0, 0.5, 0.6225], ["Al", "1c", 0.5, 0.5, 0.5], ["Al", "1d", 0, 0, 0.5], ["Al", "2g", 0, 0.5, 0.856], ["Sb", "1b", 0.5, 0.5, 0]], "relaxed_in": "r²SCAN", "before_relaxation": {"source": "a calculated one from the Alexandria database", "space_group": "P-4m2", "cell": {"a": 4.541, "c": 10.602}, "sites": [["La", "2g", 0, 0.5, 0.2551], ["Au", "1a", 0, 0, 0], ["Au", "2g", 0, 0.5, 0.6221], ["Al", "1c", 0.5, 0.5, 0.5], ["Al", "1d", 0, 0, 0.5], ["Al", "2g", 0, 0.5, 0.8553], ["Sb", "1b", 0.5, 0.5, 0]]}}, "notes_on_the_results": {"notes": ["No lower state came from starting with parallel or opposed spins."]}, "run_times": {"relaxation_and_ground_state": ["The learned potential PET-MAD, first guess at the structure, which DFT may not use (10 atoms): 13 s on 4 vCPUs (Intel Xeon).", "Our DFT code, r²SCAN single point, 9 runs: from 7 s (10 atoms, 144 k-points, light settings) to 22 s (10 atoms, 75 k-points, spin-polarised) on 4 vCPUs, summing to 2.2 min.", "Our DFT code, r²SCAN single point, 2 runs (20 atoms, 72 k-points, spin-polarised, light settings): 14 to 23 s each on 16 vCPUs.", "Our DFT code, r²SCAN relaxation, 2 runs (10 atoms): 12 s (192 k-points, 5 steps) and 31 s (384 k-points, 4 steps) on 16 vCPUs (Intel Xeon).", "Our DFT code, r²SCAN single point with band energies (10 atoms, 196 k-points, bands at 121 k-points): 7 s on 16 vCPUs (AMD EPYC).", "Our DFT code, r²SCAN single point with density of states (10 atoms, 147 k-points, 1,176-point k-mesh for the density of states): 11 s on 16 vCPUs (Intel Xeon).", "Our DFT code, r²SCAN+SOC single point with density of states (10 atoms, 147 k-points, 1,176-point k-mesh for the density of states): 58 s on 16 vCPUs (Intel Xeon).", "Together these used 51 vCPU-minutes."]}}